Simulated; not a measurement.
{"formula": "Y6Ir2Sn", "space_group": "Immm", "property": "relaxed structure and formation energy", "method": {"name": "r²SCAN", "program": "dft", "known_error": "On alloys and other crystals with few anions or none in our tests, it missed measured formation enthalpies by 0.05 eV per atom and volumes by 1.5% on average. Its competing phases and elements may have used any of our builds. Put on one zero, their energies agreed within 0.13 meV per atom in nine of ten, but about one magnetic run in fifty ended in another state."}, "notes": ["A learned potential took the relaxation's first steps, and DFT finished it. No distortion of lower symmetry was looked for, except any that an order of spins or orbitals brings, so the crystal may be unstable against one.", "The values with spin–orbit coupling rest on a further run, with no atom moved. All the others leave it out.", "The hull is built from a list of measured and predicted phases of these elements, in the same method. Most of those were relaxed by a learned potential and then loosely by DFT, which in a few left the potential's cell as it was.", "In our tests the cohesive energies of 22 transition metals missed by 0.4 eV per atom on average, and a compound carries its elements' errors in proportion.", "The states at the Fermi level are averaged over about 0.1 eV.", "A label such as Y1 counts that element's sites, in the structure's order.", "The formation energy is relative to hcp Y (ferromagnetic in r²SCAN, unlike the real metal; the moments lower that metal by about 40 meV per Y atom), fcc Ir and grey Sn.", "Our list of phases has no other structure of this formula, so none was compared.", "r²SCAN puts grey tin, the reference for Sn, about 0.1 eV per atom too far below white tin, the metal (against the real difference in Mehl et al., arXiv:2010.07168). So a metal's formation energy can be about 0.1 eV too high for each Sn atom, as our fit to measured intermetallics also finds, with a wide scatter. That changes its energy above the hull only where elemental Sn is a competing phase."], "structure": {"cell": {"a": 9.516, "b": 9.699, "c": 10.307}, "sites": [["Y", "8l", 0, 0.2938, 0.2371], ["Y", "8m", 0.1885, 0, 0.1705], ["Y", "8n", 0.2831, 0.3184, 0], ["Ir", "4g", 0, 0.165, 0], ["Ir", "4i", 0, 0, 0.3732], ["Sn", "2b", 0, 0.5, 0.5], ["Sn", "2d", 0.5, 0, 0.5]], "relaxed_in": "r²SCAN", "before_relaxation": {"source": "a calculated one from the Alexandria database", "space_group": "Immm", "cell": {"a": 9.499, "b": 9.663, "c": 10.399}, "sites": [["Y", "8l", 0, 0.2945, 0.2385], ["Y", "8m", 0.1902, 0, 0.1702], ["Y", "8n", 0.284, 0.3175, 0], ["Ir", "4g", 0, 0.1652, 0], ["Ir", "4i", 0, 0, 0.3719], ["Sn", "2b", 0, 0.5, 0.5], ["Sn", "2d", 0.5, 0, 0.5]]}}, "values": {"formation_energy_eV_per_atom": -0.731, "energy_above_hull_meV_per_atom": 44, "cohesive_energy_eV_per_atom": 5.42, "band_gap_eV": 0.0, "states_at_fermi_level_per_eV_per_atom": 0.55, "unenhanced_sommerfeld_coefficient_mJ_per_K2_per_mol_of_atoms": 1.31, "density_g_per_cm3": 7.24, "volume_Å3_per_atom": 26.42, "magnetic_order": "none", "formation_energy_with_spin_orbit_eV_per_atom": -0.725, "band_gap_with_spin_orbit_eV": 0.0, "states_at_fermi_level_with_spin_orbit_per_eV_per_atom": 0.57, "dimensions_of_bonding": 3, "is_polar": false, "nearest_neighbours_Å": {"Ir–Ir": 2.61, "Y–Ir": 2.74, "Y–Sn": 3.16}, "neighbours": {"Y1": "2 Ir at 2.74 and 3.18 Å, 2 Sn at 3.16 and 3.37 Å and 8 Y at 3.44 to 3.70 Å", "Y2": "3 Ir (1 at 2.75 and 2 at 2.98 Å), 10 Y at 3.44 to 3.84 Å and 1 Sn at 3.45 Å", "Y3": "3 Ir (2 at 3.01 and 1 at 3.08 Å), 2 Sn at 3.22 and 3.71 Å and 9 Y at 3.52 to 3.84 Å", "Ir1": "8 Y (2 at 2.74, 4 at 2.98 and 2 at 3.08 Å), 1 Ir at 3.20 Å and 1 Sn at 3.25 Å", "Ir2": "1 Ir at 2.61 Å and 8 Y (2 at 2.75, 4 at 3.01 and 2 at 3.18 Å)", "Sn1": "12 Y (4 at 3.37, 4 at 3.45 and 4 at 3.71 Å) [icosahedron]", "Sn2": "8 Y (4 at 3.16 and 4 at 3.22 Å) and 2 Ir at 3.25 Å"}, "lowest_mixture_of_other_formulas": [{"formula": "Y7Ir3", "space_group": "Pnma", "share_of_atoms": 0.556, "formation_energy_eV_per_atom": -0.713, "structure_is_by_analogy": true}, {"formula": "Y5IrSn2", "space_group": "Pnma", "share_of_atoms": 0.444, "formation_energy_eV_per_atom": -0.853, "structure_is_by_analogy": true}], "energy_above_that_mixture_meV_per_atom": 44}, "notes_on_the_results": {"notes": ["No lower state came from starting with parallel or opposed spins."]}, "run_times": {"relaxation_and_ground_state": ["The learned potential PET-MAD, first guess at the structure, which DFT may not use (18 atoms): 14 s on 4 vCPUs (AMD EPYC).", "r²SCAN single point, 2 runs (18 atoms): 24 s (4×4×4 k-mesh, light settings) and 72 s (3×3×3 k-mesh, spin-polarised) on 4 vCPUs (Intel Xeon).", "r²SCAN single point, 10 runs (18 atoms): from 12 s to 44 s (both of those: 4×4×4 k-mesh, spin-polarised, light settings) on 16 vCPUs (Intel Xeon), summing to 3.5 min.", "r²SCAN relaxation (18 atoms, 96 k-points, 7 steps): 18 s on 16 vCPUs (Intel Xeon).", "r²SCAN single point with band energies (18 atoms, 96 k-points, bands at 107 k-points): 36 s on 16 vCPUs (Intel Xeon).", "r²SCAN single point with density of states (18 atoms, 45 k-points, 360-point k-mesh for the density of states): 31 s on 16 vCPUs (Intel Xeon).", "r²SCAN+SOC single point with density of states (18 atoms, 45 k-points, 360-point k-mesh for the density of states): 57 s on 16 vCPUs (Intel Xeon).", "Together these used 1.7 vCPU-hours."]}}